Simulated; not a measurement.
{"formula": "Sr2PtSbN", "space_group": "P4/mmm", "property": "orbital make-up of the electronic states", "method": {"name": "r²SCAN+rVV10, with Löwdin's projections of the states", "program": "our DFT code", "known_error": "In our tests on 61 crystals, our DFT code and VASP agreed within 0.05 eV on a centre and 1 point on a share nine times in ten, but another choice of orbitals often changes a share by 10 to 60% of itself, and typically moves a centre by 0.1 eV, or by 0.3 for an early metal's d and 0.7 for a metal's p."}, "notes": ["Our DFT code projects the states on free atoms' orbitals, made orthogonal by Löwdin's method, and our own script averages over energy, so counts and shares are approximate.", "A shell's centre is the mean energy of the middle 80% of its filled states, over all its element's atoms, and its marks are the means around their 10% and 90% points. Its count includes its share of the bonds, so a formally empty shell has one too.", "What a shell has below the lowest energy that is counted, as in the 2s bands of N, O and F, is left out, so its count can be short.", "Energies are from the Fermi level, and states are counted down to −12 eV, or −17 for Sb 5s. A shell may have gaps between its marks, so its centre is a mean and needn't be a level. Weight in a distant band can pull a mark far out, and the centre too.", "Densities of states are of both spins, and are converged to about 5%, except beside narrow peaks and in dips. Those at the Fermi level are averaged over about 0.1 eV, so beside a steep edge they take in its tail.", "The rest of the states lies in shells that aren't named, such as most elements' outer s, or in no orbital, as between the atoms. Most metals' empty p shells aren't projected on, so their neighbours' counts and shares take in part of that weight.", "The empty d shell of Sr is projected on for the shares, and not for the counts.", "The d shell of Sr is wide enough to take in part of the neighbours' states, so its weight at the Fermi level can be too high.", "These states are calculated without spin–orbit coupling, which would split Pt 5d and Sb 5p."], "values": {"filled_shells": {"Pt 5d": {"electrons_per_atom": 8.5, "centre_eV": -3.74, "lower_mark_eV": -6.4, "upper_mark_eV": -1.9}, "Sb 5s": {"electrons_per_atom": 1.8, "centre_eV": -8.74, "lower_mark_eV": -9.3, "upper_mark_eV": -7.0}, "Sb 5p": {"electrons_per_atom": 4.6, "centre_eV": -1.77, "lower_mark_eV": -3.4, "upper_mark_eV": -0.6}, "N 2p": {"electrons_per_atom": 4.3, "centre_eV": -4.69, "lower_mark_eV": -7.6, "upper_mark_eV": -1.3}}, "states_at_the_fermi_level_per_eV_per_atom": 0.26, "mean_states_per_eV_per_atom_in_ranges_from_the_fermi_level": {"−1.5 to 0 eV": 0.51, "−0.3 to 0 eV": 0.28, "0 to 0.3 eV": 0.25, "0 to 1.5 eV": 0.29}, "shares_at_the_fermi_level_percent": {"Sb 5p": 29, "Pt 5d": 26, "N 2p": 25, "Sr 4d": 15, "Sb 5s": 1, "the rest": 5}, "states_at_the_fermi_level_per_eV_per_atom_of_its_element": {"Sr 4d": 0.099, "Pt 5d": 0.34, "Sb 5s": 0.012, "Sb 5p": 0.38, "N 2p": 0.32}}, "structure": {"cell": {"a": 5.672, "c": 3.762}, "sites": [["Sr", "2e", 0, 0.5, 0.5], ["Pt", "1a", 0, 0, 0], ["Sb", "1c", 0.5, 0.5, 0], ["N", "1b", 0, 0, 0.5]], "relaxed_in": "r²SCAN+rVV10", "starting_structure": "a calculated one from the Alexandria database"}, "ground_state": {"method": "r²SCAN+rVV10", "program": "our DFT code", "energy_above_hull_meV_per_atom": 92, "magnetic_order": "none"}, "notes_on_the_results": {"notes": ["Within 1.5 eV of the Fermi level the density of states, per eV and atom and averaged over about 0.1 eV, is highest (0.89) at −1.15 eV. It stays above half of that from −2.12 to −0.93 eV, which reaches beyond those 1.5 eV. Within 1.5 eV of the Fermi level it is lowest (0.15) at +1.45 eV."]}, "run_times": {"this_property": ["Our DFT code, r²SCAN+rVV10 single point with density of states, 2 runs (5 atoms, 360 k-points, 2,592-point k-mesh for the density of states): 51 s each on 4 vCPUs (Intel Xeon).", "Of these, the runs added for the analysis of the shells (methods run: r²SCAN+rVV10) used 3.4 vCPU-minutes.", "Of these, the runs added for the analysis of the Fermi level (methods run: r²SCAN+rVV10) used 3.4 vCPU-minutes.", "A calculation may also rest on runs that weren't added for it."]}}